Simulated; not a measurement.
{"formula": "LaTiGe3", "space_group": "P6_3/mmc", "property": "surface energy and work function", "of": {"face": "(1 0 -1 1)", "terminations": ["2 Ge, with Ti at 0.21 Å beneath it as cut", "Ge, with La at 0.25 Å beneath it as cut"]}, "method": {"name": "r²SCAN on a slab", "program": "dft", "known_error": "In our r²SCAN tests, work functions were 0.2 eV too low on average and up to 0.7 (37 faces of 16 crystals), and five elements' mean surface energies within 21% of measurement; compounds' are untested."}, "notes": ["The surface stress is rough: in our test on one face of a metal, it went from 0.8 to 1.9 N/m with the mesh and the thickness.", "The cut breaks 19.7 La–Ge (3.17 to 3.32 Å), 5.9 Ti–Ge (2.62 Å), 3.9 Ge–Ge (2.56 Å) and 2.0 Ti–Ti (2.97 Å) bonds per nm², for the two new faces together.", "The slab's two sides differ, so its energy and stress are their means, and any pair of numbers is in the order of the terminations.", "The slab is bare and stoichiometric. A learned potential (PET-OMat) chose its cut and starting positions, from which r²SCAN relaxed it, with its middle held. A reconstruction may have been missed, and no other thickness was tried."], "structure": {"cell": {"a": 6.298, "c": 5.945}, "sites": [["La", "2c", "1/3", "2/3", 0.25], ["Ti", "2a", 0, 0, 0], ["Ge", "6h", 0.8024, 0.6048, 0.25]], "relaxed_in": "r²SCAN", "starting_structure": "a calculated one from the Materials Project", "slab": {"atoms": 30, "thickness_A": 12.1, "surface_cell": {"a": 6.3, "b": 8.66, "gamma": 68.7}}}, "values": {"mean_surface_energy_J_per_m2": 1.29, "work_function_eV": [4.57, 3.51], "mean_tensile_surface_stress_averaged_over_directions_N_per_m": 0.7, "outer_atoms_move_out_from_slab_middle_A": [{"Ge": -0.02}, {"Ge": 0.06}]}, "ground_state": {"method": "r²SCAN", "program": "dft", "energy_above_hull_meV_per_atom": 0, "magnetic_order": "none"}, "notes_on_the_results": {"notes": ["Another cut of this face gives 1.36 J/m², as the mean of its two sides."]}, "run_times": {"this_property": ["The learned potential PET-OMat, first guess at the structure, which DFT may not use (10 atoms): 8 s on 4 vCPUs (AMD EPYC).", "The learned potential PET-OMat, screening and relaxations of candidate slabs, 3 runs (at most 112 atoms): from 27 s (1 face) to 3.7 min (12 faces) on 16 vCPUs, summing to 4.8 min.", "r²SCAN relaxation in a fixed cell, 5 runs (cell with vacuum): from 35 s (30 atoms, 36 k-points, 5 steps) to 4.0 min (60 atoms, 15 k-points, 6 steps) on 16 vCPUs (AMD EPYC), summing to 9.5 min.", "r²SCAN single point, 8 runs: from 32 s (20 atoms, 495 k-points) to 3.6 min (60 atoms, 35 k-points, cell with vacuum) on 16 vCPUs (AMD EPYC), summing to 13 min.", "r²SCAN single point, 2 runs (10 atoms): 26 s (891 k-points) and 2.2 min (1,080 k-points) on 4 vCPUs (AMD EPYC).", "Together these used 7.5 vCPU-hours.", "These runs were for 5 cuts of its faces together."]}}